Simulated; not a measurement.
{"formula": "Y3RhPt2Zn3", "space_group": "P-62m", "property": "relaxed structure and formation energy", "method": {"name": "r²SCAN", "program": "our DFT code", "known_error": "On alloys and other crystals with few anions or none in our tests, it missed measured formation enthalpies by 0.05 eV per atom and volumes by 1.5% on average. Its competing phases and elements may have used one too. Put on one zero, their energies agreed within 0.13 meV per atom in nine of ten, but about one magnetic run in fifty ended in another state."}, "notes": ["A learned potential took the relaxation's first steps, and DFT finished it. No distortion of lower symmetry was looked for, except any that an order of spins or orbitals brings, so the crystal may be unstable against one.", "The values with spin–orbit coupling rest on a further run, with no atom moved. All the others leave it out. In our tests on six compounds, our DFT code and VASP differed by 0.01 eV per atom on average in the coupling's effect on the formation energy.", "The hull is built from a list of measured and predicted phases of these elements, in the same method. Most of those were relaxed by a learned potential and then loosely by DFT, which in a few left the potential's cell as it was.", "In our tests the cohesive energies of 22 transition metals missed by 0.4 eV per atom on average, and a compound carries its elements' errors in proportion.", "The states at the Fermi level are averaged over about 0.1 eV.", "The formation energy is relative to hcp Y (ferromagnetic in r²SCAN, unlike the real metal; the moments lower that metal by about 40 meV per Y atom), fcc Rh, fcc Pt and hcp Zn.", "Our list of phases has no other structure of this formula, so none was compared."], "values": {"formation_energy_eV_per_atom": -0.935, "energy_above_hull_meV_per_atom": 9, "cohesive_energy_eV_per_atom": 4.67, "band_gap_eV": 0.0, "states_at_fermi_level_per_eV_per_atom": 0.58, "unenhanced_sommerfeld_coefficient_mJ_per_K2_per_mol_of_atoms": 1.36, "density_g_per_cm3": 9.14, "volume_Å3_per_atom": 19.29, "magnetic_order": "none", "formation_energy_with_spin_orbit_eV_per_atom": -0.921, "band_gap_with_spin_orbit_eV": 0.0, "states_at_fermi_level_with_spin_orbit_per_eV_per_atom": 0.55, "dimensions_of_bonding": 3, "is_polar": false, "nearest_neighbours_Å": {"Rh–Zn": 2.61, "Pt–Zn": 2.78, "Y–Rh": 2.89}, "neighbours": {"Y": "1 Rh at 2.89 Å, 4 Pt at 2.93 Å and 6 Zn (4 at 3.18 and 2 at 3.20 Å)", "Rh": "6 Zn at 2.61 Å and 3 Y at 2.89 Å", "Pt": "3 Zn at 2.78 Å and 6 Y at 2.93 Å", "Zn": "2 Rh at 2.61 Å, 2 Pt at 2.78 Å, 2 Zn at 3.03 Å and 6 Y (4 at 3.18 and 2 at 3.20 Å)"}, "shortest_distances_of_other_pairs_Å": {"Y–Y": 3.79, "Rh–Rh": 3.88, "Pt–Pt": 3.88}, "lowest_mixture_of_other_formulas": [{"formula": "YPtZn", "space_group": "Pnma", "share_of_atoms": 0.667, "formation_energy_eV_per_atom": -1.04, "structure_is_by_analogy": true}, {"formula": "YRhZn", "space_group": "Pnma", "share_of_atoms": 0.333, "formation_energy_eV_per_atom": -0.753, "structure_is_from": "the Materials Project"}], "energy_above_that_mixture_meV_per_atom": 9}, "structure": {"cell": {"a": 7.186, "c": 3.882}, "sites": [["Y", "3f", 0.4022, 0, 0], ["Rh", "1a", 0, 0, 0], ["Pt", "2d", "1/3", "2/3", 0.5], ["Zn", "3g", 0.7568, 0, 0.5]], "relaxed_in": "r²SCAN", "before_relaxation": {"source": "a calculated one from the Open Quantum Materials Database", "space_group": "P-62m", "cell": {"a": 7.252, "c": 3.888}, "sites": [["Y", "3f", 0.4014, 0, 0], ["Rh", "1a", 0, 0, 0], ["Pt", "2d", "1/3", "2/3", 0.5], ["Zn", "3g", 0.7539, 0, 0.5]]}}, "notes_on_the_results": {"notes": ["No lower state came from starting with parallel or opposed spins."]}, "run_times": {"relaxation_and_ground_state": ["The learned potential PET-MAD, first guess at the structure, which DFT may not use (9 atoms): 15 s on 4 vCPUs (AMD EPYC).", "Our DFT code, r²SCAN single point, 11 runs: from 7 s (9 atoms, 225 k-points, light settings) to 36 s (18 atoms, 5×5×5 k-mesh, spin-polarised, light settings) on 4 vCPUs (AMD EPYC), summing to 3.7 min.", "Our DFT code, r²SCAN single point, 3 runs (18 atoms, spin-polarised, light settings): from 27 s (180 k-points) to 34 s (162 k-points) on 16 vCPUs (AMD EPYC), summing to 94 s.", "Our DFT code, r²SCAN relaxation (9 atoms, 270 k-points, 5 steps): 34 s on 4 vCPUs (AMD EPYC).", "Our DFT code, r²SCAN single point with band energies (9 atoms, 360 k-points, bands at 128 k-points): 12 s on 16 vCPUs (AMD EPYC).", "Our DFT code, r²SCAN single point with density of states (9 atoms, 128 k-points, 1,024-point k-mesh for the density of states): 26 s on 4 vCPUs (AMD EPYC).", "Our DFT code, r²SCAN+SOC single point with density of states (9 atoms, 128 k-points, 1,024-point k-mesh for the density of states): 26 s on 16 vCPUs (AMD EPYC).", "Together these used 55 vCPU-minutes."]}}